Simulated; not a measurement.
{"formula": "KV(CO3)(PO4)", "space_group": "P2_1", "property": "electric field gradients and quadrupole couplings", "method": {"name": "r²SCAN+U (U = 1 eV on V)", "program": "dft", "known_error": "In our tests on 74 crystals, none a known magnet or with a U, 83 quadrupole couplings lay typically 10% from the measured ones, but small ones can be far off, and in four salts with nearly degenerate d orbitals Fe's Mössbauer splittings were mostly 1.6 to 3 times too large."}, "notes": ["The gradients are for atoms at rest. Vzz is the tensor's principal value of largest size. A coupling is the size of eQVzz/h, for the isotope's tabulated quadrupole moment Q (Stone, IAEA, INDC(NDS)-0833, 2021). A site's number counts its element's sites in the structure's order.", "The gradients are those of the magnetic state, whose order, uneven filling of the orbitals or slight distortion can give a site a gradient or an asymmetry that the structure's symmetry forbids. Where it makes a site's atoms differ, the largest is given. An NQR line leaves out the hyperfine field of that order, which would split it.", "The remaining notes are on the crystal's structure and ground state.", "r²SCAN+U can choose the wrong magnetic order, or give one to a crystal that really has none.", "A U can give moments to a compound with one d electron that really has none, as it does the metal SrVO₃, and VO₂, whose ions really pair."], "caution": "The crystal's structure or ground state is in some doubt; see the notes after the results.", "values": {"sites": {"K": {"Vzz_1e21_V_per_m2": -2.06, "asymmetry": 0.57, "isotope": "39K", "quadrupole_coupling_size_MHz": 3.0, "highest_NQR_line_MHz": 1.58}, "V": {"Vzz_1e21_V_per_m2": 6.58, "asymmetry": 0.37, "Vzz_axis": "towards a neighbouring O", "isotope": "51V", "quadrupole_coupling_size_MHz": 8.27, "highest_NQR_line_MHz": 1.75}, "C": {"Vzz_1e21_V_per_m2": 2.74, "asymmetry": 0.64}, "P": {"Vzz_1e21_V_per_m2": -2.15, "asymmetry": 0.79}, "O1": {"Vzz_1e21_V_per_m2": 9.47, "asymmetry": 0.09, "isotope": "17O", "quadrupole_coupling_size_MHz": 5.86, "highest_NQR_line_MHz": 1.75}, "O2": {"Vzz_1e21_V_per_m2": 9.71, "asymmetry": 0.05, "isotope": "17O", "quadrupole_coupling_size_MHz": 6.01, "highest_NQR_line_MHz": 1.8}, "O3": {"Vzz_1e21_V_per_m2": 9.4, "asymmetry": 0.18, "isotope": "17O", "quadrupole_coupling_size_MHz": 5.82, "highest_NQR_line_MHz": 1.73}, "O4": {"Vzz_1e21_V_per_m2": 8.87, "asymmetry": 0.14, "isotope": "17O", "quadrupole_coupling_size_MHz": 5.49, "highest_NQR_line_MHz": 1.64}, "O5": {"Vzz_1e21_V_per_m2": -12.0, "asymmetry": 0.51, "isotope": "17O", "quadrupole_coupling_size_MHz": 7.43, "highest_NQR_line_MHz": 2.13}, "O6": {"Vzz_1e21_V_per_m2": 9.11, "asymmetry": 0.32, "isotope": "17O", "quadrupole_coupling_size_MHz": 5.64, "highest_NQR_line_MHz": 1.66}, "O7": {"Vzz_1e21_V_per_m2": 9.73, "asymmetry": 0.17, "isotope": "17O", "quadrupole_coupling_size_MHz": 6.02, "highest_NQR_line_MHz": 1.8}}}, "structure": {"cell": {"a": 5.089, "b": 6.126, "c": 9.41, "beta": 79.93}, "sites": [["K", "2a", 0.0967, 0, 0.3342], ["V", "2a", 0.2735, 0.9271, 0.8331], ["C", "2a", 0.4655, 0.9175, 0.5845], ["P", "2a", 0.3119, 0.4239, 0.9423], ["O", "2a", 0.2044, 0.9167, 0.6372], ["O", "2a", 0.1028, 0.4194, 0.0778], ["O", "2a", 0.2755, 0.6193, 0.8444], ["O", "2a", 0.277, 0.2248, 0.8442], ["O", "2a", 0.5603, 0.9216, 0.4558], ["O", "2a", 0.4061, 0.9228, 0.0237], ["O", "2a", 0.6022, 0.914, 0.6911]], "relaxed_in": "r²SCAN+U (U = 1 eV on V)", "starting_structure": "a calculated one from the Materials Project"}, "ground_state": {"method": "r²SCAN+U", "program": "dft", "energy_above_hull_meV_per_atom": 41, "magnetic_order": "ferromagnetic", "kind_of_order_is_decided_in_this_method": false}, "notes_on_the_results": {"notes": ["By Löwdin's projections, V's d orbitals hold 3.07 electrons, and dxy + dx²−y² − (dxz + dyz)/2 − dz² is +0.64, with z along the axis of Vzz. These counts move charge from anions to cations, so they compare only between sites with like neighbours, and to about 0.03 electron. A positive imbalance makes Vzz more positive, but uneven p orbitals, which aren't counted, often outweigh it.", "The remaining notes are on the crystal's structure and ground state.", "The crystal's relaxation moved far from the starting structure.", "The magnetic order is undecided, since the lowest states are too close to rank with confidence.", "The electrons with a U may settle in several states, and this is the lowest that a search found in this cell."]}, "run_times": {"this_property": ["r²SCAN+U single point with electric field gradients (22 atoms, 144 k-points, spin-polarised): 55 s on 16 vCPUs (Intel Xeon).", "r²SCAN+U single point (22 atoms, 144 k-points, spin-polarised): 32 s on 16 vCPUs (AMD EPYC).", "Together these used 23 vCPU-minutes."]}}